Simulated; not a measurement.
{"formula": "Cu2CdGeS4", "space_group": "Pmn2_1", "property": "an insulator's quasiparticle gap, as photoemission measures it", "method": {"name": "G₀W₀, starting from the crystal as relaxed in r²SCAN", "program": "dft", "settings": {"start": "r²SCAN"}, "as_run": ["G₀W₀ from r²SCAN, by the DFT code, on the structure that r²SCAN relaxed in the DFT code, with the screening's full dependence on frequency and without spin–orbit coupling or phonons."], "by_quantity": ["band gap, least direct gap: G₀W₀ from r²SCAN"], "in_general": "One step of many-body perturbation theory corrects a starting functional's band edges for screened exchange and correlation. Excitons, phonons and spin–orbit coupling, which usually lower absorption edges, are left out. Started from r²SCAN it averaged 0.1 eV above 24 simple solids' measured gaps, and started from HSE06 0.3, scattering by 0.2. Those tests extrapolated the basis, where this calculation takes the DFT code's correction for it, and their errors needn't hold where compact d or f levels form a band edge. The DFT code calculates the quasiparticle levels. Our own scripts extrapolate them in k-points, apply the DFT code's correction for the incomplete basis, interpolate the corrections onto the crystal's denser bands, and for heavy atoms may estimate spin–orbit coupling from its effect in r²SCAN."}, "notes": ["G₀W₀ from r²SCAN, by the DFT code, on the structure that r²SCAN relaxed in the DFT code, with the screening's full dependence on frequency and without spin–orbit coupling or phonons."], "caution": "Some of these results are doubtful; see the notes after them.", "structure": {"cell": {"a": 7.698, "b": 6.536, "c": 6.293}, "sites": [["Cu", "4b", 0.2494, 0.172, 0], ["Cd", "2a", 0, 0.3423, 0.498], ["Ge", "2a", 0, 0.6776, 0.9958], ["S", "2a", 0, 0.3451, 0.9027], ["S", "2a", 0, 0.7047, 0.3523], ["S", "4b", 0.2304, 0.8449, 0.863]], "relaxed_in": "r²SCAN", "starting_structure": "a measured one from the Crystallography Open Database"}, "values": {"band_gap_by_G₀W₀_from_r²SCAN_in_eV": 1.63, "least_direct_gap_by_G₀W₀_from_r²SCAN_in_eV": 1.63, "excess_of_the_least_direct_gap_over_the_band_gap_by_G₀W₀_from_r²SCAN_in_eV": 0}, "notes_on_the_results": {"notes": ["Band gap by G₀W₀: 1.63 eV, direct, at Γ.", "In r²SCAN, G₀W₀'s two edge states lie 0.81 eV apart. With bare exact exchange in place of r²SCAN's exchange and correlation they would lie 9.8 eV apart, so screening takes back 8.2 eV. The quasiparticles' weights Z are 0.70 at the top and 0.77 at the bottom.", "Convergence: 32 k-points, with the screening and the empty bands cut off at 100 eV, give an unconverged 1.17 eV between the final edge states. Extrapolating the mesh, from 16 and 32 points, changes that by +0.06 eV. The DFT code's own correction for the incomplete basis, taken from two further runs on that finer mesh, one without it and one with it and with the program's own choice of bands and screening cutoff, changes those states' separation by +0.40 eV. The numerical error is about ±0.26 eV, mostly from the basis. That error's share from the basis isn't measured for this crystal, but is taken as 40% of the correction, and at least 0.25 eV.", "The compact d levels of Cu converge very slowly with the basis in GW, so where they form a band edge, the gap rests on the DFT code's correction for that basis, and may be off by a few tenths of an eV. Spin–orbit coupling changes r²SCAN's gap by under 0.02 eV."], "on_the_method": {"caveats": ["The compact d levels of Cu converge very slowly with the basis in GW, so where they form a band edge, the gap rests on the DFT code's correction for that basis, and may be off by a few tenths of an eV.", "The numerical error is about ±0.26 eV, mostly from the basis. That error's share from the basis isn't measured for this crystal, but is taken as 40% of the correction, and at least 0.25 eV."], "uncertainty_of_the_calculation": {"band gap": "0.26 eV"}}}, "run_times": {"this_calculation": ["G₀W₀@r²SCAN quasiparticle energies with their ground state, 2 runs (16 atoms, 815 bands, 100 eV screening cutoff): 71 s (16 k-points) and 77 s (32 k-points) on 16 vCPUs (Intel Xeon).", "G₀W₀@r²SCAN quasiparticle energies without the basis correction, with their ground state (16 atoms, 32 k-points, 815 bands, 100 eV screening cutoff): 60 s on 16 vCPUs (Intel Xeon).", "G₀W₀@r²SCAN quasiparticle energies with the basis correction, with their ground state (16 atoms, 32 k-points, 510 bands, 100 eV screening cutoff): 3.6 min on 16 vCPUs (Intel Xeon).", "r²SCAN single point with band energies (16 atoms, 72 k-points, bands at 6 k-points): 24 s on 4 vCPUs (AMD EPYC).", "r²SCAN+SOC single point with band energies (16 atoms, 48 k-points, with a search for the band edges over many further k-points): 35 s on 16 vCPUs (Intel Xeon).", "Together these used 2.1 vCPU-hours."]}}